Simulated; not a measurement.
{"formula": "Tl3Ce3PaS8", "space_group": "R-3m", "property": "altermagnetism and spin splitting", "method": {"name": "r²SCAN+rVV10", "program": "dft", "known_error": "Its classing of a given order agreed with a second analysis for all 137 antiferromagnets in our tests, so it is as sure as the calculated order and structure."}, "notes": ["These values belong to the calculated collinear order, which may well not be the real one, and another order would have others.", "The values leave out spin–orbit coupling.", "The remaining notes are on the crystal's structure and ground state.", "Few compounds of Pa have been made, so a missing competing phase is likelier than usual.", "r²SCAN leaves the 4f electron of trivalent Ce at the Fermi level, which can make an insulator a metal. A partly filled 4f shell has several states in r²SCAN, and a calculation can end in one that is up to 0.1 eV per atom above the lowest.", "A partly filled 5f shell has several states in r²SCAN, and a calculation can end in one that is up to 0.1 eV per atom above the lowest, with another gap and another ranking of the magnetic orders.", "The moments on protactinium are the spins alone, without the orbital moment, which opposes the spin and is usually as large or larger. The real moments on protactinium, and their order, may be quite different, or they may vanish.", "r²SCAN puts the filled 5f levels of protactinium too high and the empty ones too low, so the real gap may be much wider than r²SCAN's.", "With spin–orbit coupling a gap in r²SCAN+rVV10 is usually too narrow, so it needn't be nearer the real one than the gap without.", "r²SCAN+rVV10 can choose the wrong magnetic order, or give one to a crystal that really has none."], "caution": "The crystal's structure or ground state is in some doubt; see the notes after the results.", "structure": {"cell": {"a": 8.352, "c": 22.153}, "sites": [["Tl", "9d", 0.5, 0, 0.5], ["Ce", "9e", 0.5, 0, 0], ["Pa", "3a", 0, 0, 0], ["S", "6c", 0, 0, 0.2651], ["S", "18h", 0.1598, 0.8402, 0.0666]], "relaxed_in": "r²SCAN+rVV10", "starting_structure": "a calculated one from the Alexandria database"}, "values": {"is_altermagnet": false, "largest_spin_moment_within_a_sphere_μB": 1.0}, "ground_state": {"method": "r²SCAN+rVV10", "program": "dft", "energy_above_hull_meV_per_atom": 49, "magnetic_order": "antiferromagnetic", "kind_of_order_is_decided_in_this_method": false}, "notes_on_the_results": {"notes": ["In the calculated order, Pa spins are parallel out to 8.35 Å, and opposed in all of the Pa–Pa pairs at 8.82 Å and in all at 12.15 Å. In the calculated order, Ce spins are parallel out to 7.23 Å, and opposed in all of the Ce–Ce pairs at 7.77 Å and in none at 8.35 Å. The real crystal's pattern can be another.", "It isn't an altermagnet, since a translation takes one spin's atoms to the other's, which makes the two spins' bands the same at every k-point. None of the orders that were searched is one.", "The remaining notes are on the crystal's structure and ground state.", "The ground state's band edges weren't searched for again with spin–orbit coupling, so its gap with that may be too wide."]}}